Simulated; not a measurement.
{"formula": "La2MgPd4Al3", "space_group": "P-4m2", "property": "plasma frequency and Fermi velocity", "method": {"name": "r²SCAN", "program": "The DFT code and BoltzTraP2 26.3.1", "known_error": "In our tests on 28 metals, its plasma frequencies missed the measured ones by 13% in the median and were mostly too high, most of all in the magnets Fe and FeSn, at 1.7 and 2.6 times the measured."}, "notes": ["BoltzTraP2 interpolated the bands from 660 irreducible k-points. The sums over the Fermi surface are at 300 K, without spin–orbit coupling. The plasma frequency is Drude's, unscreened. All electrons are taken to have one mean free path λ, which isn't calculated. Correlations that make electrons heavier are left out."], "values": {"plasma_frequency_eV": 4.23, "rms_fermi_velocity_1e5_m_per_s": 4.48, "resistivity_times_mean_free_path_1e-16_ohm_m2": 13.1, "lowest_plasma_frequency_eV": 3.02, "highest_plasma_frequency_eV": 4.72, "resistivity_times_mean_free_path_along_best_axis_1e-16_ohm_m2": 10.2, "resistivity_times_mean_free_path_along_worst_axis_1e-16_ohm_m2": 29.7}, "structure": {"cell": {"a": 4.411, "c": 10.371}, "sites": [["La", "2g", 0, 0.5, 0.258], ["Mg", "1a", 0, 0, 0], ["Pd", "1c", 0.5, 0.5, 0.5], ["Pd", "1d", 0, 0, 0.5], ["Pd", "2g", 0, 0.5, 0.8616], ["Al", "1b", 0.5, 0.5, 0], ["Al", "2g", 0, 0.5, 0.6169]], "relaxed_in": "r²SCAN", "starting_structure": "a calculated one from the Alexandria database"}, "ground_state": {"method": "r²SCAN", "program": "dft", "energy_above_hull_meV_per_atom": 22, "magnetic_order": "none"}, "notes_on_the_results": {"notes": ["The plasma frequency is 4.72 eV in the ab plane and 3.02 along c, with a root mean square of 4.23. On their own k-mesh, these sums have 0.69 states per eV and atom at the Fermi level.", "The resistivity times λ is 10.2 × 10⁻¹⁶ Ω m² in the ab plane and 29.7 along c, with a harmonic mean of 13.1."]}, "run_times": {"this_property": ["r²SCAN single point with band energies (10 atoms, 256 k-points, bands at 50 k-points): 23 s on 4 vCPUs (AMD EPYC).", "r²SCAN single point with band energies, 6 runs (10 atoms, 256 k-points): from 13 s (bands at 115 k-points) to 26 s (bands at 660 k-points) on 16 vCPUs (AMD EPYC), summing to 2.0 min.", "BoltzTraP2, band interpolation and Boltzmann transport, 4 runs (10 atoms, 9 bands): from 5 s (50 irreducible k-points) to 7 s (660 irreducible k-points) on 4 vCPUs (Intel Xeon), summing to 22 s.", "Together these used 35 vCPU-minutes."]}}